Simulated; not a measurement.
{"formula": "Ca5Cu2Au", "space_group": "I4/mcm", "property": "relaxed structure and formation energy", "method": {"name": "r²SCAN", "program": "dft", "known_error": "On alloys and other crystals with few anions or none in our tests, it missed measured formation enthalpies by 0.05 eV per atom and volumes by 1.5% on average. Its competing phases and elements may have used any of our builds. Put on one zero, their energies agreed within 0.13 meV per atom in nine of ten, but about one magnetic run in fifty ended in another state."}, "notes": ["A learned potential took the relaxation's first steps, and DFT finished it. No distortion of lower symmetry was looked for, except any that an order of spins or orbitals brings, so the crystal may be unstable against one.", "The values with spin–orbit coupling rest on a further run, with no atom moved. All the others leave it out.", "The hull is built from a list of measured and predicted phases of these elements, in the same method. Most of those were relaxed by a learned potential and then loosely by DFT, which in a few left the potential's cell as it was.", "In our tests the cohesive energies of 22 transition metals missed by 0.4 eV per atom on average, and a compound carries its elements' errors in proportion.", "The states at the Fermi level are averaged over about 0.1 eV.", "A label such as Ca1 counts that element's sites, in the structure's order.", "The formation energy is relative to fcc Ca, fcc Cu and fcc Au.", "Our list of phases has no other structure of this formula, so none was compared."], "structure": {"cell": {"a": 7.63, "c": 14.758}, "sites": [["Ca", "4c", 0, 0, 0], ["Ca", "16l", 0.174, 0.674, 0.1437], ["Cu", "8h", 0.3891, 0.8891, 0], ["Au", "4a", 0, 0, 0.25]], "relaxed_in": "r²SCAN", "before_relaxation": {"source": "a calculated one from the Alexandria database", "space_group": "I4/mcm", "cell": {"a": 7.676, "c": 14.831}, "sites": [["Ca", "4c", 0, 0, 0], ["Ca", "16l", 0.1727, 0.6727, 0.1437], ["Cu", "8h", 0.3863, 0.8863, 0], ["Au", "4a", 0, 0, 0.25]]}}, "values": {"formation_energy_eV_per_atom": -0.296, "energy_above_hull_meV_per_atom": 11, "cohesive_energy_eV_per_atom": 3.0, "band_gap_eV": 0.0, "states_at_fermi_level_per_eV_per_atom": 0.55, "unenhanced_sommerfeld_coefficient_mJ_per_K2_per_mol_of_atoms": 1.29, "density_g_per_cm3": 4.05, "volume_Å3_per_atom": 26.85, "magnetic_order": "none", "formation_energy_with_spin_orbit_eV_per_atom": -0.301, "band_gap_with_spin_orbit_eV": 0.0, "states_at_fermi_level_with_spin_orbit_per_eV_per_atom": 0.57, "dimensions_of_bonding": 3, "is_polar": false, "nearest_neighbours_Å": {"Cu–Cu": 2.39, "Ca–Cu": 3.07, "Ca–Au": 3.23}, "neighbours": {"Ca1": "4 Cu at 3.09 Å, 8 Ca at 3.53 Å and 2 Au at 3.69 Å", "Ca2": "3 Cu (2 at 3.07 and 1 at 3.14 Å), 2 Au at 3.23 Å and 4 Ca (2 at 3.53, 1 at 3.54 and 1 at 3.76 Å)", "Cu": "1 Cu at 2.39 Å and 8 Ca (4 at 3.07, 2 at 3.09 and 2 at 3.14 Å)", "Au": "10 Ca (8 at 3.23 and 2 at 3.69 Å)"}, "lowest_mixture_of_other_formulas": [{"formula": "Ca5Au2", "space_group": "C2/c", "share_of_atoms": 0.438, "formation_energy_eV_per_atom": -0.573, "structure_is_from": "the Materials Project"}, {"formula": "CaCu", "space_group": "P2_1/m", "share_of_atoms": 0.375, "formation_energy_eV_per_atom": -0.108, "structure_is_from": "the Materials Project"}, {"formula": "Ca2Cu", "space_group": "Pnma", "share_of_atoms": 0.188, "formation_energy_eV_per_atom": -0.084, "structure_is_from": "the Materials Project"}], "energy_above_that_mixture_meV_per_atom": 11}, "notes_on_the_results": {"notes": ["The relaxed crystal is itself among the listed phases, one from Alexandria.", "No lower state came from starting with parallel or opposed spins."]}, "run_times": {"relaxation_and_ground_state": ["The learned potential PET-MAD, first guess at the structure, which DFT may not use (16 atoms): 13 s on 4 vCPUs (Intel Xeon).", "r²SCAN single point, 7 runs (16 atoms): from 15 s (75 k-points, light settings) to 40 s (75 k-points, spin-polarised, light settings) on 4 vCPUs (AMD EPYC), summing to 3.4 min.", "r²SCAN single point, 4 runs (16 atoms, 75 k-points, spin-polarised, light settings): 14 to 28 s each on 16 vCPUs (AMD EPYC), summing to 74 s.", "r²SCAN relaxation (16 atoms, 5×5×5 k-mesh, 4 steps): 14 s on 16 vCPUs (AMD EPYC).", "r²SCAN single point with band energies (16 atoms, 5×5×5 k-mesh, bands at 70 k-points): 22 s on 16 vCPUs (AMD EPYC).", "r²SCAN single point with density of states (16 atoms, 75 k-points, 600-point k-mesh for the density of states): 10 s on 16 vCPUs (AMD EPYC).", "r²SCAN+SOC single point with density of states (16 atoms, 75 k-points, 600-point k-mesh for the density of states): 66 s on 16 vCPUs (AMD EPYC).", "Together these used 64 vCPU-minutes."]}}